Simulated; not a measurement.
{"formula": "MgI2", "space_group": "P-3m1", "property": "band gap under pressure", "method": {"name": "r²SCAN+rVV10, from cells of slightly less and more volume with the shape and atoms relaxed, at 0 K", "program": "dft", "known_error": "In our tests of r²SCAN on nine mostly stiff crystals without moments, the gap's dE/d ln V was on average 1.0 eV from the measured one and its dE/dP 7 meV per GPa, though a soft crystal's error per GPa can be many times that."}, "notes": ["Its molecules, chains or layers are only weakly bound to one another, so the modulus, and any slope per GPa, is rough.", "The slopes leave out spin–orbit coupling, which can change them.", "The remaining notes are on the crystal's structure and ground state.", "The gap of a halide in r²SCAN+rVV10 is typically 25 to 35% too narrow, by our tests.", "With spin–orbit coupling a gap in r²SCAN+rVV10 is usually too narrow, so it needn't be nearer the real one than the gap without."], "caution": "Some of these results are doubtful; see the notes after them.", "structure": {"cell": {"a": 4.154, "c": 6.881}, "sites": [["Mg", "1a", 0, 0, 0], ["I", "2d", "1/3", "2/3", 0.2425]], "relaxed_in": "r²SCAN+rVV10", "starting_structure": "a measured one from the Crystallography Open Database"}, "values": {"gap_slope_with_pressure_meV_per_GPa": -135, "gap_slope_with_log_volume_eV": 2.21, "least_direct_gap_slope_with_log_volume_eV": -0.14, "hydrostatic_bulk_modulus_GPa": 16.4}, "ground_state": {"method": "r²SCAN+rVV10", "program": "dft", "energy_above_hull_meV_per_atom": 0, "band_gap_eV": 4.08, "band_gap_with_spin_orbit_eV": 3.75, "magnetic_order": "none"}, "notes_on_the_results": {"notes": ["With 2% less and more volume (steps of 0.02 in ln V), and the shape and atoms relaxed, the pressure changes by +0.36 and −0.30 GPa, which is a bulk modulus of 16.4 GPa. Each 1% of volume changes a by 0.18% and c by 0.63%.", "The r²SCAN+rVV10 gap changes by −46 meV when squeezed and by +42 meV when stretched, so dE/d ln V is 2.21 eV and dE/dP is −134.6 meV per GPa.", "The least direct gap changes by +3 meV when squeezed and by −3 meV when stretched, so its dE/d ln V is −0.14 eV and its dE/dP is 8.5 meV per GPa.", "A slope of under 1 eV in the volume is within the method's error, so even its sign is unsure."]}, "run_times": {"this_property": ["r²SCAN+rVV10 relaxation in a fixed cell, 5 runs (3 atoms, 450 k-points): from 8 s (1 step) to 10 s (2 steps) on 4 vCPUs (AMD EPYC), summing to 47 s.", "r²SCAN+rVV10 single point with band energies, 3 runs (3 atoms, 144 k-points, bands at 48 k-points): 5 to 7 s each on 4 vCPUs (AMD EPYC), summing to 17 s.", "Together these used 4.3 vCPU-minutes."]}}